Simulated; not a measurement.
{"formula": "SiC", "space_group": "P3m1", "property": "lattice thermal conductivity", "of": {"temperature_K": 300}, "method": {"name": "the phonons' Boltzmann equation with three-phonon, four-phonon and isotope scattering, and wave-like tunnelling between branches, on forces from r²SCAN", "program": "The DFT code, phono3py 4.13 and FourPhonon 1.3, with our own scripts for the force constants", "known_error": "In our test of r²SCAN near 300 K on 44 crystals that are bonded in three dimensions, it lay typically 13% above single crystals' measured values and 50% above polycrystals', and one in ten was off by a factor of 2."}, "notes": ["The conductivity is a mean over directions, for the perfect lattice as it is at 0 K, whether or not that survives to this temperature.", "The force constants were fitted to the forces in 48 randomly displaced supercells, with Born charges found by perturbation theory with r²SCAN.", "The strongest bonds set the cubic forces' share, which says little of a loosely held atom.", "The carriers' medians are weighted by the heat that each mode carries, and that of the free path needn't be the product of the other two. These medians follow whichever modes still carry the heat, so more scattering can raise them.", "Branches are counted from the lowest at each wavevector.", "The phonons' mesh has 147 wavevectors, and a listed mode's share of the heat is that of all its equivalent wavevectors together. The modes nearest Γ also stand for the longer waves that the mesh misses, so their shares, and those of the lowest frequencies, depend on the mesh.", "Tunnelling between branches is in the conductivity, and is left out of the shares of the heat and of the medians.", "Wavevectors q are in the reciprocal axes of the conventional cell.", "The remaining notes are on the crystal's structure and ground state.", "The gap in r²SCAN is typically 20 to 30% too narrow, by our tests."], "caution": "Some of these results are doubtful; see the notes after them.", "values": {"conductivity_W_per_m_K": 390, "conductivity_by_axis_W_per_m_K": null, "isotopically_pure_conductivity_W_per_m_K": 440, "conductivity_in_100_nm_grains_W_per_m_K": 86, "frequency_below_which_heat_is_carried_in_100_nm_grains_cm-1": {"50%": 298, "90%": 458}, "percent_of_heat_by_the_lowest_three_branches_in_100_nm_grains": 9, "lattice_thermal_diffusivity_mm2_per_s": 180, "isochoric_heat_capacity_MJ_per_m3_K": 2.14, "heat_carriers": {"median_free_path_nm": 730, "median_speed_km_per_s": 6.7, "median_lifetime_ps": 110, "percent_of_heat_capacity_that_carries_half_the_heat": 1.7}, "frequency_below_which_heat_is_carried_cm-1": {"50%": 159, "90%": 346}, "percent_of_heat_by_frequency_cm-1": {"0 to 50": 8, "50 to 100": 7, "100 to 150": 32, "150 to 200": 8, "200 to 250": 15, "250 to 300": 12, "300 to 350": 9, "350 to 400": 3, "400 to 450": 2, "over 450": 3}, "percent_of_heat_by_branch": {"1": 11, "2": 9, "3": 7, "4": 7, "5": 6, "6": 6, "7 to 126": 53}, "modes_that_carry_the_most_heat": [{"branch": 2, "at": "q = (1/7, 0, 0)", "equivalent_wavevectors": 6, "frequency_cm-1": 132, "speed_km_per_s": 6.4, "lifetime_ps": 220, "percent_of_heat": 3.4}, {"branch": 3, "at": "q = (0, 1/7, 1/3)", "equivalent_wavevectors": 6, "frequency_cm-1": 134, "speed_km_per_s": 6.4, "lifetime_ps": 210, "percent_of_heat": 3.3}, {"branch": 2, "at": "q = (1/7, 0, 1/3)", "equivalent_wavevectors": 6, "frequency_cm-1": 132, "speed_km_per_s": 6.4, "lifetime_ps": 220, "percent_of_heat": 3.3}, {"branch": 1, "at": "q = (1/7, 0, 0)", "equivalent_wavevectors": 6, "frequency_cm-1": 127, "speed_km_per_s": 6.7, "lifetime_ps": 180, "percent_of_heat": 3.2}, {"branch": 6, "at": "q = (0, 0, 1/3)", "equivalent_wavevectors": 2, "frequency_cm-1": 56, "speed_km_per_s": 13, "lifetime_ps": 510, "percent_of_heat": 3.1}, {"branch": 1, "at": "q = (0, 1/7, 1/3)", "equivalent_wavevectors": 6, "frequency_cm-1": 129, "speed_km_per_s": 6.8, "lifetime_ps": 170, "percent_of_heat": 3.1}, {"branch": 1, "at": "q = (1/7, 0, 1/3)", "equivalent_wavevectors": 6, "frequency_cm-1": 128, "speed_km_per_s": 6.7, "lifetime_ps": 180, "percent_of_heat": 3.1}, {"branch": 5, "at": "q = (0, 0, 1/3)", "equivalent_wavevectors": 2, "frequency_cm-1": 31, "speed_km_per_s": 7.2, "lifetime_ps": 1600, "percent_of_heat": 3.0}], "heat_capacity_weighted_anharmonic_linewidth_percent_of_frequency": 0.14, "cubic_forces_at_classical_thermal_displacements_percent_of_harmonic": 10, "four_phonon_percent_of_heat_carrying_phonons_scattering": 1, "tunnelling_percent_of_conductivity": 1}, "measured": ["Measured on SiC (6H, P63mc): thermal conductivity 4.9 W/(cm K) (298 K).", "Measured on SiC (4H, P63mc): thermal conductivity 4.9 W/(cm K) (very high purity, lightly n-type).", "Measured on SiC (6H, P63mc): thermal conductivity 4.9 W/(cm K) (293 K, doping 1e17 cm-3)."], "structure": {"cell": {"a": 3.079, "c": 52.865}, "sites": [["Si", "1a", 0, 0, 0], ["Si", "1a", 0, 0, 0.0953], ["Si", "1a", 0, 0, 0.238], ["Si", "1a", 0, 0, 0.4285], ["Si", "1a", 0, 0, 0.5238], ["Si", "1a", 0, 0, 0.7142], ["Si", "1a", 0, 0, 0.8095], ["Si", "1b", "1/3", "2/3", 0.0477], ["Si", "1b", "1/3", "2/3", 0.1905], ["Si", "1b", "1/3", "2/3", 0.3333], ["Si", "1b", "1/3", "2/3", 0.4761], ["Si", "1b", "1/3", "2/3", 0.619], ["Si", "1b", "1/3", "2/3", 0.7619], ["Si", "1b", "1/3", "2/3", 0.9048], ["Si", "1c", "2/3", "1/3", 0.1429], ["Si", "1c", "2/3", "1/3", 0.2856], ["Si", "1c", "2/3", "1/3", 0.3809], ["Si", "1c", "2/3", "1/3", 0.5714], ["Si", "1c", "2/3", "1/3", 0.6667], ["Si", "1c", "2/3", "1/3", 0.8571], ["Si", "1c", "2/3", "1/3", 0.9524], ["C", "1a", 0, 0, 0.0357], ["C", "1a", 0, 0, 0.131], ["C", "1a", 0, 0, 0.2738], ["C", "1a", 0, 0, 0.4642], ["C", "1a", 0, 0, 0.5595], ["C", "1a", 0, 0, 0.7499], ["C", "1a", 0, 0, 0.8453], ["C", "1b", "1/3", "2/3", 0.0835], ["C", "1b", "1/3", "2/3", 0.2262], ["C", "1b", "1/3", "2/3", 0.3691], ["C", "1b", "1/3", "2/3", 0.512], ["C", "1b", "1/3", "2/3", 0.6548], ["C", "1b", "1/3", "2/3", 0.7977], ["C", "1b", "1/3", "2/3", 0.9406], ["C", "1c", "2/3", "1/3", 0.1786], ["C", "1c", "2/3", "1/3", 0.3213], ["C", "1c", "2/3", "1/3", 0.4166], ["C", "1c", "2/3", "1/3", 0.6071], ["C", "1c", "2/3", "1/3", 0.7024], ["C", "1c", "2/3", "1/3", 0.8928], ["C", "1c", "2/3", "1/3", 0.9881]], "relaxed_in": "r²SCAN", "starting_structure": "a calculated one from the Materials Project"}, "ground_state": {"method": "r²SCAN", "program": "dft", "energy_above_hull_meV_per_atom": 0, "magnetic_order": "none"}, "notes_on_the_results": {"notes": ["The values by direction aren't settled, since the mesh of phonons is too coarse for them.", "The conductivity would be 1% higher without four-phonon scattering, and 2% lower in the relaxation-time approximation.", "Our own correction for the longest sound waves, which phono3py's mesh samples poorly, has taken 4% off the conductivity.", "The grains' walls are taken to scatter every phonon. The conductivity in grains includes 2.7 W/(m K) of tunnelling, which was calculated again with the walls' scattering added to the modes' widths.", "By the fitted force constants, the lowest optical mode at Γ is 46 cm⁻¹, moving the atoms mostly perpendicular to c, with 70% of its kinetic energy on Si and 30% on C; and the lowest mode of the waves that double the cell, at A, is 23 cm⁻¹, moving the atoms mostly perpendicular to c, with 70% of its kinetic energy on Si and 30% on C. Under 40 cm⁻¹ the fit can be off by tens of cm⁻¹, and can hide a weak instability. A mode can be low because its atoms are heavy, so these shares needn't show which atom is held most loosely.", "A separate calculation of its harmonic spectrum, by frozen waves, found no imaginary mode at its own wavevectors."]}, "run_times": {"this_property": ["Drawing of randomly displaced supercells: 7 s on 4 vCPUs (AMD EPYC).", "r²SCAN single point, 52 runs: from 9 s (126 atoms, 9 k-points) to 2.0 min (210 atoms, 12 k-points) on 16 vCPUs, summing to 35 min.", "r²SCAN DFPT permittivity and Born charges with their ground state (42 atoms, 64 k-points, further k-points of its own for the field's response): 45 s on 16 vCPUs (AMD EPYC).", "phono3py and FourPhonon, phonon Boltzmann transport with three-phonon scattering and randomly sampled four-phonon processes, after a fit of force constants to given forces (42 atoms, 147 three-phonon q-points): 33 min on 16 vCPUs (AMD EPYC).", "Together these used 18 vCPU-hours."]}}